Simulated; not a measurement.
{"formula": "Fe3Ge", "space_group": "P6_3/mmc", "property": "vacancy", "of": {"defect": "Fe vacancy", "charge": 0}, "method": {"name": "r²SCAN supercell, relaxed in a fixed cell", "program": "dft", "known_error": "In 25 pure metals the vacancy's energy was 0.3 eV from the measured one on average and up to 1.1 eV off; no alloy or metallic compound was checked, and of magnetic compounds only two oxides, whose O vacancies were 0.3 and 0.9 eV too high."}, "notes": ["It is in a ferromagnetic supercell of 64 atoms that repeats every 9.9 Å.", "In the compound the chemical potential of Fe is at most its element's, and wherever it is lower, the vacancy costs less by as much.", "The remaining notes are on the crystal's structure and ground state.", "A real form can lie above another if it is made at high pressure or temperature. DFT can also misrank two forms, as r²SCAN puts rutile above anatase, and hcp Co above bcc.", "r²SCAN puts the magnetic metals Cr, Fe and Co too low in energy beside many of their compounds, so one that has been made can seem unstable, most of all where that element is among its competing phases.", "r²SCAN can give a metal moments that are too large, or that the real one lacks, and can choose the wrong order."], "structure": {"cell": {"a": 5.175, "c": 4.231}, "sites": [["Fe", "6h", 0.8392, 0.6784, 0.25], ["Ge", "2c", "1/3", "2/3", 0.25]], "relaxed_in": "r²SCAN", "starting_structure": "a measured one from the Crystallography Open Database"}, "values": {"formation_energy_with_its_atom_put_in_its_element_eV": 0.97, "the_same_with_no_atom_moved_eV": 1.06, "element_as": "ferromagnetic bcc Fe (space group Im-3m)", "change_of_net_moment_muB": -1.9}, "ground_state": {"method": "r²SCAN", "program": "dft", "energy_above_hull_meV_per_atom": 37, "magnetic_order": "ferromagnetic"}, "notes_on_the_results": {"notes": ["Relaxing moves the nearest atoms: 8 Fe by 0.02 Å inwards on average; 4 Ge by 0.03 Å inwards on average.", "A learned potential (PET-OMat) gave DFT its first guess, and found no other low minimum by pushing the atoms around this vacancy.", "The remaining notes are on the crystal's structure and ground state.", "The crystal lies 37 meV per atom above another structure of this formula, one from the Materials Project in space group Pm-3m."]}, "run_times": {"this_property": ["The learned potential PET-OMat, relaxations of a supercell with a vacancy (63 atoms, 1 defect position): 25 s on 16 vCPUs (AMD EPYC).", "r²SCAN relaxation in a fixed cell, 2 runs (3×3×3 k-mesh, spin-polarised, 4 steps): 3.8 min (64 atoms) and 4.0 min (63 atoms) on 16 vCPUs (AMD EPYC).", "r²SCAN single point, 2 runs (8 atoms, spin-polarised): 15 s (216 k-points) and 68 s (1,728 k-points) on 4 vCPUs (Intel Xeon).", "r²SCAN single point (63 atoms, 3×3×3 k-mesh, spin-polarised): 2.4 min on 16 vCPUs (AMD EPYC).", "r²SCAN single point (63 atoms, 6×6×6 k-mesh, spin-polarised): 6.4 min on 32 vCPUs (AMD EPYC).", "Together these used 6.4 vCPU-hours.", "Its runs, timed or not, include those on the perfect crystal, but not any shared ones behind its element's energy."]}}